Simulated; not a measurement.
{"title": "B(CH₃)₃(g) → B(CH₃)₂* + CH₃*, at whichever two nearby dimer atoms give the lowest path (bare Si and bare Si) on Si(001)-2×1", "sort": "dissociative adsorption", "process": "epitaxy on Si from the vapour, or its doping, pretreatment or contamination", "equation": "B(CH₃)₃(g) → B(CH₃)₂* + CH₃*", "surface": "Si(001)-2×1: rows of dimers, eight to a cell. It is clean. The site is whichever two nearby dimer atoms give the lowest path (Si and Si), which are bare. In the equation, * marks a group on the surface.", "molecules": ["trimethylborane"], "series": [{"series": "dissociative adsorption, as the reaction changes (crystal: Si; face: (001)-2×1; cover of the other sites: none; at whichever two nearby dimer atoms give the lowest path (bare Si and bare Si))", "what_changes": "the reaction", "here": "B(CH₃)₃(g) → B(CH₃)₂* + CH₃*"}, {"series": "dissociative adsorption, as the crystal changes (reaction: B(CH₃)₃(g) → B(CH₃)₂* + CH₃*; face: (001)-2×1; cover of the other sites: none; site: whichever two nearby dimer atoms give the lowest path)", "what_changes": "the crystal", "here": "Si, at whichever two nearby dimer atoms give the lowest path (bare Si and bare Si)"}], "method": {"slab": "The slab has 7 atomic layers, and was built at the bulk's r²SCAN+rVV10 lattice constants. Its lowest two layers are held, as is the underside's ending of H. The top's reconstruction and cover were chosen, and weren't tested against others. For this record DFT relaxed all but the 64 held atoms of the slab's 144 (Si₁₁₂H₃₂), in a periodic cell of 15.37 by 15.37 Å at 90° (2.36 nm²) that is 25 Å high. Any DFT that went into making the slab beforehand, as for its lattice constants, was done in our DFT code, another plane-wave PAW code.", "dft": "Plane-wave PAW DFT in VASP 6.6.1, with a cutoff of 500 eV, the single k-point (0.25, 0.25), Gaussian smearing of 0.02 eV and a dipole correction. Each gas is one molecule in a box, at the same cutoff. The PAW datasets are VASP's B_GW, C_GW_new, H_GW and Si, whose projectors are applied in real space on slabs. Structures were converged on r²SCAN+rVV10's own forces, to 0.03 eV/Å unless a doubt says otherwise, by our optimiser, in which a learned potential only chooses the next point. Each energy is then a single point from a fresh start, with its total moment held at a whole number. Where a closed shell on a slab had orbitals that polarise easily, or a narrow gap, a start with opposed moments was tried too, and a triplet if that won, if the gap was narrow or, in r²SCAN+rVV10, if one atom had filled and empty levels close together. A molecule with a small gap was tried at other total moments. Other methods began from r²SCAN+rVV10's moments, and on a slab kept an open shell's total. The lowest state is given, and that search can miss a lower one. The values in HSE06-D3(BJ), rev-vdW-DF2 and RPBE are such single points on r²SCAN+rVV10's structures, and not those methods' own minima or saddles. RPBE has no dispersion term, so can put a state that dispersion binds, as it does a large adsorbed molecule, far too high. Short launches in RPBE start each run, seed its spins, and print the charges of r²SCAN+rVV10's orbitals, which they then hold still. Their energies and forces, of which VASP can warn, aren't used.", "search": "Paths were searched with the potential PET-MAD (PET-MAD-S 1.6, learned from r²SCAN without spin), with D3(BJ) added. From 10 choices of reacting atoms it relaxed 112 poses with the bonds half made, tried to climb from 16 of them to saddles, and drove the bonds from 10 other starts, and found 10 paths, repeats included. The choices were of these sorts: the two halves go to the two atoms of one dimer; the two halves go to neighbouring atoms of two dimers in one row; the two halves go to facing atoms of two dimer rows; the two halves go to opposite ends of two neighbouring dimers. 4 of the lowest paths were then tried in DFT. The record gives one that runs downhill from the gas if there is one, and otherwise the lowest, preferring those without side reactions. Each saddle has a negative curvature in DFT, and was followed down on both sides. A lower path, or another reaction altogether, may exist. Any barrier between the gas and the path's start wasn't searched for in DFT.", "zero_point_terms": "They are harmonic, from the vibrations of 19 atoms at and around the reacting bonds, with all the others held. Each is for r²SCAN+rVV10's own states, and needn't suit a method whose value is between others. DFT's are from central differences of 0.03 Å, which soften the turning of an X–H, so that a free H₂'s or HF's reads up to about 200i cm⁻¹. "}, "known_errors": ["This sort of step missed our check against measurements. Against 3 measured activation energies of hydrides' and HCl's sticking on Si(001) and Ge(001), with zero-point terms added and the lowest of our mechanisms for each, r²SCAN+rVV10 was off by 0.33 eV on average (98% of their mean size), and too low in each. On the same structures the error was 0.26 eV (77%) in HSE06-D3(BJ), 0.21 eV (62%) in rev-vdW-DF2, 0.19 eV (57%) in RPBE. An apparent activation energy of sticking is only a rough measure of the saddle's energy from the gas. These checks, and any counts of repeated searches, are from calculations in our DFT code, another code. On our DFT code's structures for 81 cases, VASP's barriers and energies differed from that code's by a mean 0.016 eV in r²SCAN+rVV10 (1.4% of their mean size), by 0.009 eV or less in HSE06-D3(BJ) and RPBE (under 1%), and by 0.031 eV in rev-vdW-DF2 (3%). In the 38 quickest of 64 cases that were repeated whole, r²SCAN+rVV10's values differed by a median 0.013 eV (1%). But three of those searches ended with another path or site, and had values up to fourfold, or 1.5 eV, apart.", "In 94 random steps of this kind, a second search with two to four times the tries found a path more than 0.1 eV lower, or one with no barrier, in 6, where barriers averaged 1.0 eV. Six slower ones hadn't ended, and neither search can find a mechanism that wasn't among its routes.", "In our DFT code, a finer k-mesh moved barriers and reaction energies by under 0.01 eV on average (under 1%), and by 0.17 eV at most.", "Energies are electronic ones, extrapolated to no smearing, with no zero-point, thermal or entropy terms and no spin–orbit coupling. They hold for this slab and coverage, and the slab's size wasn't varied for this case."], "reacting_bonds": {"site_and_mechanism": "the two halves go to the two atoms of one dimer", "bonds_to_form": ["B145–Si11", "C146–Si12"], "bonds_to_break": ["B145–C146"]}, "outcome": "One saddle was found on the path.", "values": [{"quantity": "barrier", "definition": "The energy of the saddle less that of the adsorbed complex. The path itself starts 0.16 eV above the latter, and no barrier between those two was calculated.", "eV": {"r²SCAN+rVV10": 0.19, "HSE06-D3(BJ)": 0.2, "rev-vdW-DF2": 0.27, "RPBE": 0.28}, "agreement": "The slab's 3 methods with dispersion span 0.08 eV, or 42% of r²SCAN+rVV10's value.", "zero_point_term_to_add_eV": {"r²SCAN+rVV10": -0.01}}, {"quantity": "saddle's energy from the gas", "definition": "The energy of the saddle less that of the reactants apart. It's negative where the saddle lies below the gas's level.", "eV": {"r²SCAN+rVV10": -0.42, "HSE06-D3(BJ)": -0.49, "rev-vdW-DF2": -0.41, "RPBE": 0.39}, "agreement": "The slab's 3 methods with dispersion agree on the sign, and span 0.08 eV, or 19% of r²SCAN+rVV10's value. RPBE, without dispersion, has the opposite sign to r²SCAN+rVV10.", "zero_point_term_to_add_eV": {"r²SCAN+rVV10": 0.02}}, {"quantity": "reverse barrier", "definition": "The energy of the saddle less that of the path's end.", "eV": {"r²SCAN+rVV10": 1.75, "HSE06-D3(BJ)": 1.7, "rev-vdW-DF2": 1.56, "RPBE": 1.72}, "agreement": "The slab's 3 methods with dispersion span 0.19 eV, or 11% of r²SCAN+rVV10's value.", "zero_point_term_to_add_eV": {"r²SCAN+rVV10": 0.0}}, {"quantity": "largest rise", "definition": "Each method's own largest rise from one state to a later one, between the reactants and the products, among the states that it calculated. In r²SCAN+rVV10 it's from the adsorbed complex to the saddle.", "eV": {"r²SCAN+rVV10": 0.19, "HSE06-D3(BJ)": 0.2, "rev-vdW-DF2": 0.27, "RPBE": 0.39}, "agreement": "The slab's 3 methods with dispersion span 0.08 eV, or 42% of r²SCAN+rVV10's value.", "zero_point_term_to_add_eV": {"r²SCAN+rVV10": -0.01}}, {"quantity": "adsorption energy", "definition": "The energy of the adsorbed complex less that of the reactants apart. It's negative where the gas binds, before it reacts. Only places near the reacting sites were searched.", "eV": {"r²SCAN+rVV10": -0.6, "HSE06-D3(BJ)": -0.69, "rev-vdW-DF2": -0.68, "RPBE": 0.12}, "agreement": "The slab's 3 methods with dispersion agree on the sign, and span 0.09 eV, or 15% of r²SCAN+rVV10's value. RPBE, without dispersion, has the opposite sign to r²SCAN+rVV10.", "zero_point_term_to_add_eV": {"r²SCAN+rVV10": 0.03}}, {"quantity": "reaction energy", "definition": "The energy of the path's end less that of the reactants apart. It's negative where the step releases energy. The product is the minimum in which this path ends, and may not be the lowest.", "eV": {"r²SCAN+rVV10": -2.17, "HSE06-D3(BJ)": -2.2, "rev-vdW-DF2": -1.97, "RPBE": -1.33}, "agreement": "The slab's 3 methods with dispersion agree on the sign, and span 0.23 eV, or 11% of r²SCAN+rVV10's value. RPBE, without dispersion, has the same sign as r²SCAN+rVV10.", "zero_point_term_to_add_eV": {"r²SCAN+rVV10": 0.02}}], "rate_constants": {"about": "log₁₀ of rates in s⁻¹ over one saddle at one site, by harmonic transition-state theory. Each takes its method's energies, and r²SCAN+rVV10's quantum vibrations of the atoms that the zero-point terms cover, with those under 50 cm⁻¹ raised to that. The spread is that of the methods with dispersion. It isn't the whole error, since tunnelling, other paths, anharmonic motion and the other atoms' entropy are left out. None is given where a barrier is too low for the theory, or from a molecule that the method binds by under 3kT. They haven't been checked against measurements, and aren't rates of growth or etching.", "tables": [{"of": "From the gas over the saddle. It's for a free site and an ideal gas at 1 Torr, and holds while adsorbed molecules mostly desorb again. None is given where they would mostly fill the site.", "rates": [{"celsius": 400, "log10_per_second": {"r²SCAN+rVV10": 2.7, "HSE06-D3(BJ)": 3.3, "rev-vdW-DF2": 2.7, "RPBE": -3.4}, "spread_in_decades": 0.6}, {"celsius": 600, "log10_per_second": {"r²SCAN+rVV10": 2.1, "HSE06-D3(BJ)": 2.6, "rev-vdW-DF2": 2.1, "RPBE": -2.6}, "spread_in_decades": 0.5}, {"celsius": 800, "log10_per_second": {"r²SCAN+rVV10": 1.8, "HSE06-D3(BJ)": 2.2, "rev-vdW-DF2": 1.8, "RPBE": -2.0}, "spread_in_decades": 0.4}, {"celsius": 1000, "log10_per_second": {"r²SCAN+rVV10": 1.6, "HSE06-D3(BJ)": 1.9, "rev-vdW-DF2": 1.6, "RPBE": -1.6}, "spread_in_decades": 0.3}]}, {"of": "From the adsorbed complex over the saddle. The molecule can desorb instead, so this doesn't rank gases by how readily they react. ", "rates": [{"celsius": 400, "log10_per_second": {"r²SCAN+rVV10": 10.7, "HSE06-D3(BJ)": 10.7, "rev-vdW-DF2": 10.2, "RPBE": null}, "spread_in_decades": 0.5}, {"celsius": 600, "log10_per_second": {"r²SCAN+rVV10": 11.0, "HSE06-D3(BJ)": 11.0, "rev-vdW-DF2": 10.6, "RPBE": null}, "spread_in_decades": 0.4}, {"celsius": 800, "log10_per_second": {"r²SCAN+rVV10": 11.2, "HSE06-D3(BJ)": 11.2, "rev-vdW-DF2": 10.9, "RPBE": null}, "spread_in_decades": 0.3}, {"celsius": 1000, "log10_per_second": {"r²SCAN+rVV10": 11.3, "HSE06-D3(BJ)": 11.3, "rev-vdW-DF2": 11.0, "RPBE": null}, "spread_in_decades": 0.3}]}, {"of": "Backwards from the path's end over the saddle.", "rates": [{"celsius": 400, "log10_per_second": {"r²SCAN+rVV10": -2.2, "HSE06-D3(BJ)": -1.9, "rev-vdW-DF2": -0.8, "RPBE": -2.0}, "spread_in_decades": 1.4}, {"celsius": 600, "log10_per_second": {"r²SCAN+rVV10": 0.7, "HSE06-D3(BJ)": 1.0, "rev-vdW-DF2": 1.9, "RPBE": 0.9}, "spread_in_decades": 1.2}, {"celsius": 800, "log10_per_second": {"r²SCAN+rVV10": 2.6, "HSE06-D3(BJ)": 2.8, "rev-vdW-DF2": 3.5, "RPBE": 2.7}, "spread_in_decades": 0.9}, {"celsius": 1000, "log10_per_second": {"r²SCAN+rVV10": 3.8, "HSE06-D3(BJ)": 4.0, "rev-vdW-DF2": 4.6, "RPBE": 4.0}, "spread_in_decades": 0.8}]}]}, "notes": ["A separate search over sites and conformers found no product of this equation alone that lies more than 0.05 eV below this path's.", "HSE06-D3(BJ)'s exact exchange is on VASP's coarser grid (PRECFOCK = Fast). "], "states": {"about": "All of these are r²SCAN+rVV10's, unless a key names another method. An atom's number is its place in the cell, and a bonded neighbour is any atom within about 1.3 times the sum of the covalent radii, which at a saddle can be a mere contact. Energies count from the surface before the step, with any arriving gas far away. An imaginary wavenumber is from DFT's curvature along a direction that the optimiser's model gave, so its size is roughly a lower limit. A slab's gap and edges are those of the whole thin slab at its k-points, surface states and underside included, so they aren't the material's own. Those points omit Γ, so they can overstate even the slab's gap, and serve only to compare states. Where a molecule has no bound empty level, its LUMO is a state of its box. The dipole is the whole cell's, and is positive where its positive end is on top. Bader's charges are left out where their basins were doubtful, and on a slab with covalent bonds between like atoms, where their signs can mislead. Hirshfeld's are on another scale, and are usually several times smaller. ", "in_order": [{"state": "the surface before the step", "is": "a minimum", "bonded_neighbours_Å": {"Si11": "Si12 2.34, Si23 2.38, Si27 2.39", "Si12": "Si24 2.33, Si28 2.33, Si11 2.34"}, "hirshfeld_charges_e": {"Si11": -0.08, "Si12": 0.1}, "gap_eV": {"r²SCAN+rVV10": 0.58, "HSE06-D3(BJ)": 0.94}, "band_edges_from_the_vacuum_eV": {"r²SCAN+rVV10": {"highest_filled": -5.35, "lowest_empty": -4.77}, "HSE06-D3(BJ)": {"highest_filled": -5.49, "lowest_empty": -4.55}}, "dipole_e_Å": -0.33}, {"state": "the arriving gas", "is": "a molecule of BC₃H₉", "lengths_Å": {"B145–C146": 1.57}, "bonded_neighbours_Å": {"B145": "C146 1.57, C154 1.57, C150 1.57", "C146": "H148 1.09, H149 1.09, H147 1.10, B145 1.57"}, "hirshfeld_charges_e": {"B145": 0.2, "C146": -0.19}, "homo_lumo_gap_eV": {"r²SCAN+rVV10": 6.71, "HSE06-D3(BJ)": 7.55}}, {"state": "the adsorbed complex", "is": "a minimum off the path, the lowest that was found with the gas whole, which may lie at another site", "energy_eV": -0.6, "lengths_Å": {"B145–C146": 1.61, "B145–Si16": 2.15, "C150–Si16": 2.94}, "bonded_neighbours_Å": {"Si16": "B145 2.15, Si28 2.37, Si32 2.37, Si15 2.37", "B145": "C154 1.61, C146 1.61, C150 1.62, Si16 2.15", "C146": "H149 1.10, H147 1.10, H148 1.10, B145 1.61", "C150": "H153 1.10, H151 1.10, H152 1.10, B145 1.62"}, "hirshfeld_charges_e": {"Si16": 0.08, "B145": 0.02, "C146": -0.19, "C150": -0.19}, "gap_eV": {"r²SCAN+rVV10": 0.57, "HSE06-D3(BJ)": 0.94}, "dipole_e_Å": -0.54, "other_bonds_since_the_reactants": "Si16–B145 formed"}, {"state": "the path's start", "is": "a minimum", "energy_eV": -0.45, "lengths_Å": {"B145–Si11": 2.19, "C146–Si12": 2.62, "B145–C146": 1.64}}, {"state": "the saddle", "is": "a saddle", "energy_eV": -0.42, "lengths_Å": {"B145–Si11": 2.19, "C146–Si12": 2.3, "B145–C146": 1.68}, "angles_deg": {"C146–B145–Si11": 107, "B145–C146–Si12": 90}, "bonded_neighbours_Å": {"Si11": "B145 2.19, Si12 2.34, Si27 2.35, Si23 2.35", "Si12": "H148 1.90, C146 2.30, Si11 2.34, Si28 2.35, Si24 2.36", "B145": "C154 1.60, C150 1.60, C146 1.68, Si11 2.19", "C146": "H149 1.09, H147 1.10, H148 1.14, B145 1.68, Si12 2.30"}, "hirshfeld_charges_e": {"Si11": 0.04, "Si12": 0.16, "B145": 0.03, "C146": -0.14}, "gap_eV": {"r²SCAN+rVV10": 0.62, "HSE06-D3(BJ)": 0.99}, "dipole_e_Å": -0.25, "other_bonds_since_the_reactants": "Si12–H148 formed"}, {"state": "the path's end", "is": "a minimum", "energy_eV": -2.17, "lengths_Å": {"B145–Si11": 2.03, "C146–Si12": 1.89, "B145–C146": 3.85}, "bonded_neighbours_Å": {"Si11": "B145 2.03, Si23 2.36, Si27 2.36, Si12 2.43", "Si12": "C146 1.89, Si28 2.37, Si24 2.37, Si11 2.43", "B145": "C154 1.56, C150 1.56, Si11 2.03", "C146": "H147 1.09, H149 1.09, H148 1.09, Si12 1.89"}, "hirshfeld_charges_e": {"Si11": 0.04, "Si12": 0.12, "B145": 0.12, "C146": -0.2}, "gap_eV": {"r²SCAN+rVV10": 0.64, "HSE06-D3(BJ)": 1.0}, "dipole_e_Å": 0.06}]}, "structures": {"about": "Positions in Å of the reacting groups and the atoms that hold them, with the vacuum along +z. The slab is periodic in its plane, so two bonded atoms may be printed a cell apart. The minima and saddles are r²SCAN+rVV10's.", "the path's start": "Si11 8.36 7.69 15.13; Si12 10.67 7.68 14.63; Si23 7.77 5.83 13.79; Si24 11.44 5.65 13.78; Si27 7.77 9.54 13.78; Si28 11.44 9.72 13.78; B145 8.82 7.70 17.27; C146 10.43 7.99 17.22; H147 10.91 7.79 18.19; H148 11.03 7.28 16.57; H149 10.69 9.02 16.95; C150 8.44 6.21 17.76; H151 8.96 5.41 17.23; H152 8.73 6.11 18.82; H153 7.36 6.01 17.71; C154 8.00 8.91 17.93; H155 8.31 9.02 18.98; H156 8.19 9.88 17.46; H157 6.92 8.74 17.94", "the saddle": "Si11 8.34 7.69 15.09; Si12 10.65 7.69 14.72; Si23 7.77 5.82 13.78; Si24 11.42 5.66 13.79; Si27 7.77 9.56 13.77; Si28 11.42 9.71 13.79; B145 9.15 7.73 17.12; C146 10.80 7.95 17.00; H147 11.18 7.56 17.95; H148 11.51 7.31 16.38; H149 11.15 8.99 16.93; C150 8.78 6.29 17.73; H151 9.20 5.44 17.18; H152 9.18 6.22 18.75; H153 7.70 6.13 17.80; C154 8.49 9.01 17.83; H155 8.93 9.13 18.84; H156 8.66 9.96 17.31; H157 7.41 8.89 17.97", "the path's end": "Si11 8.44 7.68 15.03; Si12 10.87 7.69 15.01; Si23 7.80 5.81 13.74; Si24 11.40 5.73 13.80; Si27 7.80 9.56 13.75; Si28 11.40 9.65 13.79; B145 7.70 7.70 16.93; C146 11.55 7.70 16.77; H147 11.20 6.83 17.33; H148 12.65 7.67 16.74; H149 11.25 8.61 17.29; C150 7.10 6.39 17.52; H151 7.53 5.45 17.14; H152 7.08 6.36 18.61; H153 6.05 6.37 17.18; C154 7.78 9.01 17.76; H155 8.71 8.92 18.35; H156 7.87 9.94 17.20; H157 6.98 9.09 18.50"}, "run_times": ["relaxations with the learned potential PET-MAD and D3(BJ) (144 atoms): 48 s on 8 vCPUs (AMD EPYC).", "r²SCAN+rVV10 relaxation in VASP, with the learned potential PET-MAD choosing the steps, 14 runs (144 to 157 atoms): 559 to 5,978 s each on 32 vCPUs (AMD EPYC, Intel Xeon).", "r²SCAN+rVV10 single point in VASP, after a rough start in RPBE, 17 runs (144 to 157 atoms): 917 to 3,654 s each on 32 vCPUs (AMD EPYC, Intel Xeon).", "search for the step's paths with the learned potential PET-MAD and D3(BJ) (157 atoms): 3,755 s on 16 vCPUs (AMD EPYC).", "r²SCAN+rVV10 relaxation of a molecule in VASP, with the learned potential PET-MAD choosing the steps (13 atoms): 932 s on 8 vCPUs (AMD EPYC).", "r²SCAN+rVV10 single point of a molecule in VASP, after a rough start in RPBE (13 atoms): 168 s on 8 vCPUs (AMD EPYC).", "r²SCAN+rVV10 search for saddles and their ends in VASP, with the learned potential PET-MAD choosing the steps (157 atoms): 14,744 s on 32 vCPUs (AMD EPYC).", "rev-vdW-DF2 single point of a molecule in VASP, after a rough start in RPBE (13 atoms): 80 s on 8 vCPUs (AMD EPYC).", "RPBE single point of a molecule in VASP, after a rough start in RPBE (13 atoms): 31 s on 8 vCPUs (Intel Xeon).", "HSE06-D3(BJ) single point of a molecule in VASP, after a rough start in RPBE (13 atoms): 51 s on 8 vCPUs (Intel Xeon).", "rev-vdW-DF2 single point in VASP, after a rough start in RPBE, 4 runs (144 to 157 atoms): 404 to 476 s each on 16 vCPUs (AMD EPYC).", "RPBE single point in VASP, after a rough start in RPBE, 4 runs (144 to 157 atoms): 264 to 517 s each on 16 vCPUs (AMD EPYC).", "HSE06-D3(BJ) single point in VASP, after a rough start in RPBE, 4 runs (144 to 157 atoms): 1,193 to 1,938 s each on 32 vCPUs (AMD EPYC).", "r²SCAN+rVV10 force constants by finite differences in VASP, 4 runs (144 to 157 atoms): 4,603 to 19,944 s each on 32 vCPUs (AMD EPYC, Intel Xeon).", "r²SCAN+rVV10 force constants by finite differences in VASP (13 atoms): 3,128 s on 8 vCPUs (Intel Xeon).", "search for the lowest product with the learned potential PET-MAD and D3(BJ) (157 atoms): 911 s on 16 vCPUs (AMD EPYC)."]}